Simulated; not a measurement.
{"formula": "MgO", "crystal": "MgO", "space_group": "Fm-3m", "property": "how much a point defect lowers the lattice thermal conductivity", "of": {"defect": "Ba on Mg's site", "site": "4a (0, 0, 0)", "charge": 0, "unpaired_electrons": 0, "guest's_distance_from_that_site_in_r²SCAN_Å": 0.0, "masses_amu": {"Ba": 137.3, "Mg": 24.3}, "1e20_per_cm3_as_percent_of_the_atoms": 0.092}, "series": ["Defects on Mg's site in MgO, at a charge of 0, as scatterers of heat", "Ba on Mg's site in MgO, at each charge, as a scatterer of heat", "Ba on Mg's site in different crystals, at a charge of 0, as a scatterer of heat"], "method": {"programs": "VASP 6.6.1 for the forces, phono3py 4.13 for three-phonon scattering and the Boltzmann equation, FourPhonon 1.3 for four-phonon scattering, and our own scripts for the sum over the three lowest branches, isotope scattering (by Tamura's formula), relaxations, force constants and T-matrix", "steps": ["The defect's spin and starting structure were taken from a separate search of ours in VASP, among several structures. By that search's energies in r²SCAN, set against HSE06's band edges, this is its stable charge for Fermi levels from 1.25 to 6.54 eV above the valence-band top, in a gap of 6.54 eV.", "It was relaxed in r²SCAN in supercells of 64 and 216 sites, and from r²SCAN's structure in HSE06 and in PBEsol in 64, each at that method's own lattice constants. Since one k-point can distort a defect in the small supercell, r²SCAN relaxed it there with 4 symmetric ones, and the force that one alone then leaves was taken out of the other two methods' relaxations. Its distances and stretching constants are given for the large supercell in r²SCAN, and for the small one in the other two.", "In each of those, force constants were calculated for the guest and its first neighbours, and for any far-moved or spin-bearing atoms and their neighbours, by moves of ±0.02 Å, with symmetry used for equivalent atoms. In r²SCAN's small supercell that was done for the nearest 19 atoms, out to about the second neighbours, and every method takes the outer ones' part from there. HSE06 and PBEsol take the change from the small supercell to the large one from r²SCAN. Further out, to about 8 Å, the change in the force constants comes from the defect's strain and the pure crystal's third-order constants.", "Each phonon's rate of scattering is the T-matrix's, which holds to all orders for one defect in an endless crystal (after Mingo and others, 2010). It's averaged over the defect's orientations, multiplied by the concentration, and added to the phonon's other rates. A rate that is given for a frequency is a weighted mean over the phonons within about 12% of it, each scaled to it as the fourth power (or within about 20% and as the square, for the pure crystal's). So near a sharp resonance it can be far from the rate at that very frequency. Mass and bonds interfere, so their separate parts don't add up to the whole. A resonance here is a frequency at which one scattering channel's phase shift rises through an odd multiple of π/2, where that channel scatters as strongly as it can. It may be sharp or very broad, and is counted only if the shift goes on by at least 0.1π before it falls back. The shifts are found with the crystal's spectrum smoothed over about 0.2% of its highest frequency, so a resonance that needs a sharper feature of that spectrum, such as a flat band's edge, isn't counted. In 200 tests on coarser grids of frequencies and wavevectors, 96% gave the same result within 3%. In the others the lowest resonance moved by up to 60%, or was found on only one grid.", "The pure crystal was relaxed in each method, at 0 K and with no thermal expansion. HSE06's was relaxed in r²SCAN with the hybrid's change in the forces and stress added, as found in a supercell of 64 atoms.", "Its harmonic force constants come from moving each atom by ±0.02 Å, in r²SCAN in a supercell of 216 atoms. HSE06's and PBEsol's are those, plus the method's own difference from r²SCAN in 64 atoms. Each supercell has one k-point, away from Γ, and a cutoff of 420 eV. The dipoles' long-range part has VASP's Born charges in PBEsol, and the electronic permittivity in r²SCAN from our DFT code. It's multiplied by 1.01 in HSE06 and 0.92 in PBEsol, as fitted to their distant force constants.", "Its third- and fourth-order constants were fitted to the forces in small, randomly shaken supercells, in r²SCAN and in PBEsol. HSE06 has no fit of its own. It takes r²SCAN's, with the third order multiplied by 0.98, the ratio of the two methods' cubic forces in one shaken supercell.", "The conductivity is the lattice's alone, with three-phonon, four-phonon and natural isotope scattering, and is a mean over directions unless one is named. Relaxation times were summed over a mesh of 29,791 wavevectors, except in the three lowest branches, which our own script summed over 6,000 distinct ones that crowd towards Γ. There the three- and four-phonon rates are interpolated, with the three-phonon ones near Γ calculated on meshes two and four times as fine. For longer waves than were calculated, both are taken to fall as the square of the frequency. What the full solution of the Boltzmann equation adds to the relaxation times' result was taken from a mesh of 9,261 wavevectors, and the tunnelling between branches was added."], "known_error": "This method missed our pass mark against measurements at 300 K. For 11 impurities that give few free carriers, r²SCAN's added thermal resistivity is typically off by a factor of 1.6, either way, where the mark was 1.5. The worst three are off by 2.5 to 3, and the conductivity itself typically by 22%. Of 21 pairs of their samples that differ clearly, 15 are in the right order. A twelfth impurity gave no result. No oxide is in that check. The change in the force constants is cut off beyond the nearest atoms, in every method alike. Against r²SCAN's own forces for a frozen sound wave, on ten dopants, that put the bonds' part of the scattering off by about 10% in the middle of the acoustic band, and by a typical factor of 1.5 (2.7 at worst) at the lowest frequencies tested, either way. Against published calculations of 12 defects, r²SCAN's added resistivity is within 40% for nine. For three shallow dopants it's about two to four times smaller than theirs, which we haven't explained."}, "results": {"r²SCAN": {"mean_conductivity_at_300_K_W_per_m_K": {"pure": 50.4, "1e17 per cm³": 50.3, "1e18 per cm³": 49.8, "1e19 per cm³": 46.2, "1e20 per cm³": 31.3, "1e21 per cm³": 11.5}, "defects_per_cm3_that_lower_it_by": {"a tenth": 1.3e+19, "half": 1.9e+20}, "with_1e20_defects_per_cm3": {"fall_at_300_K_percent": 38, "added_thermal_resistivity_at_300_K_m_K_per_kW": 12, "conductivity_at_300_K_with_part_of_the_scattering_W_per_m_K": {"the change of mass alone": 40.2, "the change of the bonds alone": 32.9}, "other_conductivities_W_per_m_K": {"at 200 K": {"pure": 81.8, "with_defects": 41.4}, "at 400 K": {"pure": 36.0, "with_defects": 25.0}, "at 600 K": {"pure": 22.3, "with_defects": 17.5}, "with boundaries that limit free paths to 20 nm, at 300 K": {"pure": 19.7, "with_defects": 15.0}, "with boundaries that limit free paths to 100 nm, at 300 K": {"pure": 32.9, "with_defects": 21.8}, "with boundaries that limit free paths to 1000 nm, at 300 K": {"pure": 44.2, "with_defects": 27.1}}, "below_which_half_of_the_heat_is_carried_by_relaxation_times_at_300_K": {"frequency_THz": {"pure": 6.9}, "free_path_nm": {"pure": 33}}, "mean_scattering_rates_of_phonons_at_300_K_per_ns": {"2 THz": {"by_the_defects": 4.8, "by_their_mass_alone": 3.5, "by_their_bonds_alone": 0.72, "in_the_pure_crystal": 55}, "3 THz": {"by_the_defects": 370, "by_their_mass_alone": 61, "by_their_bonds_alone": 4.5, "in_the_pure_crystal": 140}, "4 THz": {"by_the_defects": 110, "by_their_mass_alone": 460, "by_their_bonds_alone": 25, "in_the_pure_crystal": 300}, "6 THz": {"by_the_defects": 75, "by_their_mass_alone": 60, "by_their_bonds_alone": 200, "in_the_pure_crystal": 330}, "8 THz": {"by_the_defects": 170, "by_their_mass_alone": 28, "by_their_bonds_alone": 180, "in_the_pure_crystal": 370}, "12 THz": {"by_the_defects": 250, "by_their_mass_alone": 21, "by_their_bonds_alone": 240, "in_the_pure_crystal": 540}}}, "lowest_resonance": {"frequency_THz": 3.2}, "the_guest's_neighbours": [{"to": "6 O", "distance_Å": 2.37, "stretching_constant_eV_per_Å2": 8.3}], "Mg's_neighbours_in_the_pure_crystal": [{"to": "6 O", "distance_Å": 2.1, "stretching_constant_eV_per_Å2": 1.4}], "principal_stiffnesses_against_moving_that_atom_alone_eV_per_Å2": {"Ba": [19.4, 19.4, 19.4], "Mg in the pure crystal": [12.3, 12.3, 12.3]}}, "HSE06": {"mean_conductivity_at_300_K_W_per_m_K": {"pure": 51.2, "1e17 per cm³": 51.2, "1e18 per cm³": 50.6, "1e19 per cm³": 46.9, "1e20 per cm³": 31.5, "1e21 per cm³": 11.6}, "defects_per_cm3_that_lower_it_by": {"a tenth": 1.2e+19, "half": 1.8e+20}, "with_1e20_defects_per_cm3": {"fall_at_300_K_percent": 39, "added_thermal_resistivity_at_300_K_m_K_per_kW": 12, "conductivity_at_300_K_with_part_of_the_scattering_W_per_m_K": {"the change of mass alone": 40.7, "the change of the bonds alone": 33.6}, "other_conductivities_W_per_m_K": {"at 200 K": {"pure": 83.3, "with_defects": 41.5}, "at 400 K": {"pure": 36.7, "with_defects": 25.3}, "at 600 K": {"pure": 22.6, "with_defects": 17.6}, "with boundaries that limit free paths to 20 nm, at 300 K": {"pure": 19.8, "with_defects": 15.0}, "with boundaries that limit free paths to 100 nm, at 300 K": {"pure": 33.2, "with_defects": 21.7}, "with boundaries that limit free paths to 1000 nm, at 300 K": {"pure": 44.8, "with_defects": 27.1}}, "below_which_half_of_the_heat_is_carried_by_relaxation_times_at_300_K": {"frequency_THz": {"pure": 6.8}, "free_path_nm": {"pure": 34}}, "mean_scattering_rates_of_phonons_at_300_K_per_ns": {"2 THz": {"by_the_defects": 4.5, "by_their_mass_alone": 3.6, "by_their_bonds_alone": 0.65, "in_the_pure_crystal": 53}, "3 THz": {"by_the_defects": 280, "by_their_mass_alone": 63, "by_their_bonds_alone": 4.2, "in_the_pure_crystal": 130}, "4 THz": {"by_the_defects": 130, "by_their_mass_alone": 450, "by_their_bonds_alone": 23, "in_the_pure_crystal": 290}, "6 THz": {"by_the_defects": 79, "by_their_mass_alone": 59, "by_their_bonds_alone": 210, "in_the_pure_crystal": 330}, "8 THz": {"by_the_defects": 190, "by_their_mass_alone": 28, "by_their_bonds_alone": 200, "in_the_pure_crystal": 370}, "12 THz": {"by_the_defects": 250, "by_their_mass_alone": 21, "by_their_bonds_alone": 250, "in_the_pure_crystal": 540}}}, "lowest_resonance": {"frequency_THz": 3.3}, "the_guest's_neighbours": [{"to": "6 O"}], "Mg's_neighbours_in_the_pure_crystal": [{"to": "6 O", "distance_Å": 2.1, "stretching_constant_eV_per_Å2": 1.3}], "principal_stiffnesses_against_moving_that_atom_alone_eV_per_Å2": {"Ba": [19.4, 19.4, 19.4], "Mg in the pure crystal": [12.3, 12.3, 12.3]}}, "PBEsol": {"mean_conductivity_at_300_K_W_per_m_K": {"pure": 50.5, "1e17 per cm³": 50.5, "1e18 per cm³": 50.0, "1e19 per cm³": 46.4, "1e20 per cm³": 31.1, "1e21 per cm³": 11.2}, "defects_per_cm3_that_lower_it_by": {"a tenth": 1.3e+19, "half": 1.8e+20}, "with_1e20_defects_per_cm3": {"fall_at_300_K_percent": 38, "added_thermal_resistivity_at_300_K_m_K_per_kW": 12, "conductivity_at_300_K_with_part_of_the_scattering_W_per_m_K": {"the change of mass alone": 40.2, "the change of the bonds alone": 33.0}, "other_conductivities_W_per_m_K": {"at 200 K": {"pure": 81.1, "with_defects": 40.6}, "at 400 K": {"pure": 36.2, "with_defects": 25.0}, "at 600 K": {"pure": 22.3, "with_defects": 17.4}, "with boundaries that limit free paths to 20 nm, at 300 K": {"pure": 20.0, "with_defects": 15.2}, "with boundaries that limit free paths to 100 nm, at 300 K": {"pure": 33.5, "with_defects": 22.0}, "with boundaries that limit free paths to 1000 nm, at 300 K": {"pure": 44.8, "with_defects": 27.2}}, "below_which_half_of_the_heat_is_carried_by_relaxation_times_at_300_K": {"frequency_THz": {"pure": 6.9}, "free_path_nm": {"pure": 30}}, "mean_scattering_rates_of_phonons_at_300_K_per_ns": {"2 THz": {"by_the_defects": 5.2, "by_their_mass_alone": 4.0, "by_their_bonds_alone": 0.72, "in_the_pure_crystal": 55}, "3 THz": {"by_the_defects": 340, "by_their_mass_alone": 76, "by_their_bonds_alone": 4.5, "in_the_pure_crystal": 150}, "4 THz": {"by_the_defects": 120, "by_their_mass_alone": 410, "by_their_bonds_alone": 24, "in_the_pure_crystal": 290}, "6 THz": {"by_the_defects": 78, "by_their_mass_alone": 55, "by_their_bonds_alone": 190, "in_the_pure_crystal": 310}, "8 THz": {"by_the_defects": 170, "by_their_mass_alone": 26, "by_their_bonds_alone": 180, "in_the_pure_crystal": 350}, "12 THz": {"by_the_defects": 260, "by_their_mass_alone": 20, "by_their_bonds_alone": 250, "in_the_pure_crystal": 550}}}, "lowest_resonance": {"frequency_THz": 3.2}, "the_guest's_neighbours": [{"to": "6 O"}], "Mg's_neighbours_in_the_pure_crystal": [{"to": "6 O", "distance_Å": 2.1, "stretching_constant_eV_per_Å2": 1.3}], "principal_stiffnesses_against_moving_that_atom_alone_eV_per_Å2": {"Ba": [18.5, 18.5, 18.5], "Mg in the pure crystal": [11.8, 11.8, 11.8]}}}, "structure": {"host": {"cell_in_Å": {"r²SCAN": {"a": 4.193}, "HSE06": {"a": 4.197}, "PBEsol": {"a": 4.208}}, "sites_in_r²SCAN": [["Mg", "4a", 0.0, 0.0, 0.0], ["O", "4b", 0.5, 0.5, 0.5]], "starting_structure": "a measured one from the Crystallography Open Database"}, "the_guest's_place_in_r²SCAN_as_fractions_of_the_cell": [0.0, 0.0, 0.0], "nearby_atoms_in_r²SCAN_in_Å_from_the_guest_with_x_along_a_and_y_in_the_plane_of_a_and_b": [["Ba", 0.0, 0.0, 0.0], ["O", 0.0, 0.0, 2.37], ["O", 0.0, 2.37, 0.0], ["O", -2.37, 0.0, 0.0], ["O", 2.37, 0.0, 0.0], ["O", 0.0, -2.37, 0.0], ["O", 0.0, 0.0, -2.37], ["Mg", 2.16, 2.16, 0.0], ["Mg", -2.16, -2.16, 0.0], ["Mg", -2.16, 0.0, -2.16], ["Mg", 0.0, 2.16, -2.16], ["Mg", 2.16, 0.0, 2.16], ["Mg", 0.0, -2.16, 2.16], ["Mg", 2.16, -2.16, 0.0], ["Mg", 0.0, -2.16, -2.16], ["Mg", 2.16, 0.0, -2.16], ["Mg", -2.16, 2.16, 0.0], ["Mg", -2.16, 0.0, 2.16], ["Mg", 0.0, 2.16, 2.16]]}, "notes": {"on all the methods": ["These values are for this defect alone, spread at random, with no clusters or precipitates. The higher concentrations may be far more than the crystal can dissolve.", "Spin–orbit coupling is left out.", "In r²SCAN, the added resistivity at 1e20 per cm³ changes by 0.83% without the finest mesh of wavevectors, by relaxation times, and by 1.1% if the second neighbours' own force constants come from the strain alone.", "The pure crystal's own force constants and scattering rates were calculated once beforehand, in 138 core-hours, which the runs below leave out."]}, "run_times": ["r²SCAN relaxation in VASP, 2 runs (64 to 216 atoms): 716 to 1,085 s each on 32 vCPUs (AMD EPYC).", "r²SCAN relaxation in VASP (64 atoms): 57 s on 16 vCPUs (Intel Xeon).", "r²SCAN force constants in VASP (64 atoms): 749 s on 16 vCPUs (AMD EPYC).", "the change in the force constants, and the supercell's stability, 4 runs: 1 to 2 s each on 4 vCPUs (AMD EPYC, Intel Xeon).", "r²SCAN force constants in VASP (216 atoms): 3,503 s on 32 vCPUs (AMD EPYC).", "the T-matrix, and the Boltzmann equation in phono3py, 3 runs: 281 to 363 s each on 16 vCPUs (AMD EPYC, Intel Xeon).", "the scattering's phase shifts, for any resonances, 3 runs: 63 to 85 s each on 16 vCPUs (AMD EPYC).", "HSE06 relaxation in VASP (64 atoms): 601 s on 16 vCPUs (AMD EPYC).", "HSE06 force constants in VASP (64 atoms): 1,213 s on 16 vCPUs (Intel Xeon).", "PBEsol relaxation in VASP (64 atoms): 59 s on 16 vCPUs (AMD EPYC).", "PBEsol force constants in VASP (64 atoms): 195 s on 16 vCPUs (AMD EPYC)."]}